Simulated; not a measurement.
{"formula": "CuGaGeS4", "space_group": "I-4", "property": "Seebeck coefficient against doping and temperature", "of": {"carriers": "electrons"}, "method": {"name": "Boltzmann equation at a constant relaxation time, on r²SCAN's bands with spin–orbit coupling", "program": "The DFT code and BoltzTraP2 26.3.1", "known_error": "In our only tests with gaps over 1 eV in r²SCAN, on three oxides and TiCoSb, whose gaps reach 2.2 eV, it fell short of all 14 measured coefficients, typically by a third."}, "notes": ["BoltzTraP2 interpolated the bands from 429 k-points that symmetry leaves distinct, and misses further points near the edges by about 2 meV.", "Each mass is that of one parabolic band with as many electrons and the same conductivity or Seebeck coefficient.", "The values without an axis are for grains of all orientations side by side.", "While one sign of carrier conducts, the coefficient depends on how the relaxation time changes with energy, and not on its length. The second set of values has scattering in proportion to the density of states, which in doped crystals missed measurements by more, nearly always falling short, and sometimes had the wrong sign.", "The highest power factor is sought among the dopings of 10¹⁷ to 10²¹ per cm³ that give the coefficient the carriers' own sign, and leave the Fermi level within 0.5 eV of the gap.", "Doping only moves the Fermi level in the static crystal's bands, which is crude at 10²¹ per cm³. Phonon drag and polarons are left out, and whether the crystal can be so doped or so heated isn't calculated.", "The remaining notes are on the crystal's structure and ground state.", "r²SCAN puts Cu's and Ag's filled d levels too high, so such a compound's gap is typically 0.6 to 1.1 eV too narrow, and can close."], "structure": {"cell": {"a": 5.246, "c": 10.254}, "sites": [["Cu", "2a", 0, 0, 0], ["Ga", "2c", 0, 0.5, 0.25], ["Ge", "2b", 0, 0, 0.5], ["S", "8g", 0.2367, 0.2533, 0.6278]], "relaxed_in": "r²SCAN", "starting_structure": "a calculated one, made by putting other elements into a structure from the Materials Project or the Crystallography Open Database and relaxing it with the learned potential PET-OMat"}, "values": {"net_doping_per_cm3": [1e+18, 1e+19, 1e+20, 1e+21], "seebeck_coefficient_microvolt_per_K": {"300 K": [-469, -276, -114, -44], "600 K": [-579, -383, -201, -87], "900 K": [-657, -459, -270, -122]}, "seebeck_coefficient_with_scattering_by_density_of_states_microvolt_per_K": {"300 K": [-375, -195, -62, 27], "600 K": [-493, -298, -120, 15], "900 K": [-562, -364, -174, -17]}, "seebeck_coefficient_by_axis_microvolt_per_K": {"a": {"300 K": [-470, -278, -116, -48], "600 K": [-584, -387, -206, -94], "900 K": [-664, -466, -277, -130]}, "c": {"300 K": [-465, -273, -109, -31], "600 K": [-568, -372, -188, -63], "900 K": [-636, -439, -248, -92]}}, "conductivity_over_relaxation_time_1e18_per_ohm_m_s": {"300 K": [0.067, 0.66, 5.8, 33], "600 K": [0.053, 0.53, 4.8, 29], "900 K": [0.039, 0.39, 3.6, 25]}, "conductivity_over_relaxation_time_by_axis_1e18_per_ohm_m_s": {"a": {"300 K": [0.072, 0.7, 6.3, 38], "600 K": [0.058, 0.57, 5.3, 34], "900 K": [0.044, 0.43, 4.1, 29]}, "c": {"300 K": [0.058, 0.57, 4.9, 23], "600 K": [0.044, 0.43, 3.9, 20], "900 K": [0.03, 0.3, 2.7, 16]}}, "fermi_level_above_the_conduction_band_bottom_eV": {"300 K": [-0.07, 0.0, 0.09, 0.28], "600 K": [-0.21, -0.09, 0.05, 0.25], "900 K": [-0.39, -0.21, -0.02, 0.21]}, "conductivity_mass_in_electron_masses": {"300 K": [0.42, 0.43, 0.48, 0.86], "600 K": [0.53, 0.54, 0.58, 0.97], "900 K": [0.72, 0.73, 0.77, 1.1]}, "seebeck_mass_in_electron_masses": {"300 K": [0.83, 0.84, 0.91, 1.5], "600 K": [0.97, 0.98, 1.0, 1.5], "900 K": [1.2, 1.2, 1.2, 1.5]}, "highest_power_factor_over_relaxation_time_1e10_W_per_m_K2_s": {"300 K": 7.7, "600 K": 22, "900 K": 38}, "doping_at_that_power_factor_per_cm3": {"300 K": 7e+19, "600 K": 5e+20, "900 K": 6e+20}, "seebeck_coefficient_at_that_power_factor_microvolt_per_K": {"300 K": -136, "600 K": -108, "900 K": -146}, "gap_of_these_bands_eV": 1.91}, "ground_state": {"method": "r²SCAN", "program": "dft", "energy_above_hull_meV_per_atom": 2, "magnetic_order": "none"}, "notes_on_the_results": {"notes": ["The bands have a gap of 1.91 eV, against a gap of 1.92 eV without spin–orbit coupling.", "Within 0.3 eV of their bottom, the conduction bands have minima at Γ (one valley), at the zone-boundary point k = (0.5, 0.5, 0) (2 valleys, 0.02 eV higher) and at the zone-boundary point k = (0, 0, 1) (one valley, 0.22 eV higher). Here k is in the reciprocal axes of the conventional cell. Valleys with a barrier of under 15 meV between them count as one."]}, "run_times": {"this_property": ["r²SCAN+SOC single point with band energies, 3 runs (7 atoms, 75 k-points): from 9 s (bands at 39 k-points) to 58 s (bands at 251 k-points) on 16 vCPUs (AMD EPYC), summing to 95 s.", "r²SCAN+SOC single point with band energies (7 atoms, 75 k-points, bands at 5 k-points): 11 s on 4 vCPUs (AMD EPYC).", "BoltzTraP2, band interpolation and Boltzmann transport (7 atoms, 18 bands, 429 irreducible k-points): 27 s on 4 vCPUs (AMD EPYC).", "BoltzTraP2, band interpolation and search for valleys (7 atoms, 18 bands, 429 irreducible k-points): 23 s on 4 vCPUs (AMD EPYC).", "Together these used 29 vCPU-minutes."]}}